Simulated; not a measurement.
{"formula": "ZrTaRu", "space_group": "Cmcm", "property": "electric field gradients and quadrupole couplings", "method": {"name": "r²SCAN", "program": "dft", "known_error": "In our tests on 74 crystals, 83 quadrupole couplings of various elements lay typically 10% from the measured ones, and within 25% four times in five, though small ones can be far off."}, "notes": ["The gradients are for atoms at rest. Vzz is the tensor's principal value of largest size. A coupling is the size of eQVzz/h, for the isotope's tabulated quadrupole moment Q (Stone, IAEA, INDC(NDS)-0833, 2021).", "Spin–orbit coupling is left out, which can move the gradients at and beside Ta. In our tests it moved some heavy elements' by next to nothing, and Bi's in Bi₂Se₃ by over half."], "caution": "Some of these results are doubtful; see the notes after them.", "structure": {"cell": {"a": 3.252, "b": 14.212, "c": 4.568}, "sites": [["Zr", "4c", 0, 0.081, 0.25], ["Ta", "4c", 0, 0.7582, 0.25], ["Ru", "4c", 0, 0.4143, 0.25]], "relaxed_in": "r²SCAN", "starting_structure": "a calculated one from the Alexandria database"}, "values": {"sites": {"Zr": {"Vzz_1e21_V_per_m2": 1.96, "asymmetry": 0.53, "isotope": "91Zr", "quadrupole_coupling_size_MHz": 8.36, "highest_NQR_line_MHz": 2.39}, "Ta": {"Vzz_1e21_V_per_m2": -9.68, "asymmetry": 0.61, "isotope": "181Ta", "quadrupole_coupling_size_MHz": 742, "highest_NQR_line_MHz": 153}, "Ru": {"Vzz_1e21_V_per_m2": -1.94, "asymmetry": 0.82, "Vzz_axis": "along b", "isotope": "101Ru", "quadrupole_coupling_size_MHz": 21.5, "highest_NQR_line_MHz": 5.87}}}, "ground_state": {"method": "r²SCAN", "program": "dft", "energy_above_hull_meV_per_atom": 26, "magnetic_order": "none"}, "notes_on_the_results": {"notes": ["By Löwdin's projections, Ru's d orbitals hold 7.39 electrons, and dxy + dx²−y² − (dxz + dyz)/2 − dz² is +0.03, with z along the axis of Vzz. These counts move charge from anions to cations, so they compare only between sites with like neighbours, and to about 0.03 electron. A positive imbalance makes Vzz more positive, but uneven p orbitals, which aren't counted, often outweigh it.", "At Zr and Ta, a coarser mesh of k-points may change the gradient by up to a quarter, or by 0.04 × 10²¹ V/m² where it is small.", "Where the asymmetry is near 1, Vzz's sign and axis say little."]}, "run_times": {"this_property": ["r²SCAN single point with electric field gradients (6 atoms, 4,200 k-points): 18 s on 16 vCPUs (AMD EPYC).", "r²SCAN single point with electric field gradients (6 atoms, 1,800 k-points): 26 s on 4 vCPUs (AMD EPYC).", "r²SCAN single point (6 atoms, 900 k-points): 24 s on 4 vCPUs (AMD EPYC).", "Together these used 8.1 vCPU-minutes."]}}